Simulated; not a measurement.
{"formula": "Cu3PS4", "space_group": "Pmn2_1", "property": "relaxed structure and ground state", "method": {"name": "AM05", "program": "VASP 6.6.1", "in_general": "The crystal is relaxed with density functional theory in VASP, a plane-wave PAW code, using AM05, a GGA functional, with spin. DFT starts from a learned potential's guess (PET-MAD or PET-OMat) where that lies near the starting structure, and from the starting structure too where the guess goes far. A few collinear magnetic orders are tried wherever a moment survives, and the relaxation keeps the starting symmetry unless such an order lowers it. All this is at 0 K, for perfectly ordered crystals, without zero-point energy, spin–orbit coupling, a Hubbard U or long-range dispersion forces. VASP gives the energies, forces and stresses, and our own optimiser moves the atoms and the cell, with the stress corrected for the finite cutoff."}, "structure": {"cell": {"a": 7.182, "b": 6.25, "c": 5.996}, "sites": [["Cu", "2a", 0, 0.1504, 0], ["Cu", "4b", 0.2469, 0.3249, 0.4919], ["P", "2a", 0, 0.826, 0.5024], ["S", "2a", 0, 0.1386, 0.6235], ["S", "2a", 0, 0.8208, 0.1543], ["S", "4b", 0.2393, 0.6673, 0.6181]], "relaxed_in": "AM05", "starting_structure": "a measured one from the Crystallography Open Database", "before_relaxation": {"space_group": "Pmn2_1", "cell": {"a": 7.282, "b": 6.339, "c": 6.075}, "sites": [["Cu", "2a", 0, 0.1475, 0], ["Cu", "4b", 0.2456, 0.3216, 0.489], ["P", "2a", 0, 0.8234, 0.5016], ["S", "2a", 0, 0.1281, 0.6193], ["S", "2a", 0, 0.8175, 0.1601], ["S", "4b", 0.233, 0.668, 0.6119]]}}, "values": {"volume_Å3_per_atom": 16.82, "density_g_per_cm3": 4.32, "band_gap_eV": 1.12, "least_direct_gap_eV": 1.15, "magnetic_order": "none"}, "measured": ["Measured at an unlisted temperature: a = 7.282 Å, b = 6.339 Å and c = 6.075 Å (Zeitschrift für Kristallographie 217, 51, 2002; COD 8104123). The relaxed volume is 4.0% smaller. In the measured cell, the relaxed fractional coordinates put every atom within 0.07 Å of its measured place."], "notes_on_the_results": {"notes": ["Relaxed Cu₃PS₄: space group Pmn2_1, 16 atoms in the primitive cell, 16.82 Å³ per atom, 4.32 g/cm³", "Neighbours: Cu1 has 4 S (2 at 2.26 and 2 at 2.30 Å) [CuS₄ tetrahedron]. Cu2 has 4 S at 2.24 to 2.27 Å [CuS₄ tetrahedron, angles 105 to 114°]. P has 4 S (1 at 2.08, 1 at 2.09 and 2 at 2.10 Å). S1 has 1 P at 2.08 Å and 3 Cu at 2.26 Å. S2 has 1 P at 2.09 Å and 3 Cu (2 at 2.25 and 1 at 2.26 Å). S3 has 1 P at 2.10 Å and 3 Cu (1 at 2.24, 1 at 2.27 and 1 at 2.30 Å). The shortest Cu–Cu distance is 3.48 Å.", "Elemental S couldn't be calculated in AM05, so there is no formation energy.", "Magnetism: no moments survive from a start with parallel spins.", "Band gap (AM05): 1.12 eV, indirect, from the zone-boundary point k = (0, 0.5, 0) to a point near k = (0, 0, 0.4). The least direct gap is 1.15 eV, at Γ. Here k is in the reciprocal axes of the conventional cell."]}, "run_times": {"this_calculation": ["VASP, AM05 single point, 2 runs (16 atoms): 29 s (3×3×3 k-mesh, spin-polarised, light settings) and 49 s (96 k-points) on 32 vCPUs (Intel Xeon).", "The learned potential PET-OMat, finite-difference Hessian to precondition DFT's relaxation (16 atoms): 12 s on 4 vCPUs (Intel Xeon).", "VASP, AM05 relaxation (16 atoms, 3×3×3 k-mesh, 3 steps): 53 s on 32 vCPUs (AMD EPYC).", "VASP, AM05 single point with band energies (16 atoms, 36 k-points, bands at 95 k-points): 77 s on 32 vCPUs (Intel Xeon).", "Together these used 1.9 vCPU-hours."]}}